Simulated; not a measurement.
{"formula": "LiY(BH4)4", "space_group": "P-42m", "property": "piezoelectric response", "method": {"name": "r²SCAN+rVV10, from the Berry phases and stresses of strained cells, the Born charges and the vibrations at Γ, at 0 K, with the response to a field in r²SCAN", "program": "dft", "known_error": "In our tests of r²SCAN on three crystals like wurtzite, d₃₃ was 2 to 20% from the measured one, and a soft crystal's coefficients, or those whose electrons' and atoms' parts largely cancel, can be much further off."}, "notes": ["The coefficients are the independent ones of one domain, in Voigt's notation, with x along a and y in the plane of a and b. e is for a held strain, and d for a free crystal. Both change sign in the inverted crystal.", "The remaining notes are on the crystal's structure and ground state.", "The gap in r²SCAN+rVV10 is typically 20 to 30% too narrow, by our tests."], "caution": "Some of these results are doubtful; see the notes after them.", "structure": {"cell": {"a": 6.127, "c": 5.538}, "sites": [["Li", "1a", 0, 0, 0], ["Y", "1d", 0.5, 0.5, 0], ["B", "4n", 0.2517, 0.2517, 0.2197], ["H", "4n", 0.131, 0.131, 0.3258], ["H", "4n", 0.2344, 0.2344, 0.9974], ["H", "8o", 0.2131, 0.4442, 0.2664]], "relaxed_in": "r²SCAN+rVV10", "starting_structure": "a calculated one from the Materials Project"}, "values": {"largest_longitudinal_e_C_per_m2": null, "largest_longitudinal_d_pC_per_N": null, "largest_shear_d_pC_per_N": null, "size_of_hydrostatic_d_pC_per_N": null, "largest_longitudinal_g_mV_m_per_N": null, "largest_thickness_coupling_k2_percent": null, "largest_shear_thickness_coupling_k2_percent": null, "largest_clamped_film_e31f_C_per_m2": null, "largest_harvesting_figure_GPa": null, "e_C_per_m2": null, "d_pC_per_N": null}, "ground_state": {"method": "r²SCAN+rVV10", "program": "dft", "energy_above_hull_meV_per_atom": 15, "magnetic_order": "none"}, "notes_on_the_results": {"notes": ["No reliable coefficients were found. With the atoms free, the lowest eigenvalue of the elastic constants, which counts a shear's constant twice, is −0.6 GPa. That rests on the vibration at 84 cm⁻¹, a small error in which would change it greatly, so the calculation can't tell whether the crystal is mechanically stable. The lowest eigenvalue belongs to the strain ε₄, with x along a and y in the plane of a and b. What the strained cells gave in r²SCAN+rVV10 follows. Those numbers are for a cell that is held in this shape, and don't count as results. Elastic constants, with the atoms free and no field: C₁₁ = 29.1, C₁₂ = 14.5, C₁₃ = 6.5, C₃₃ = 13.1, C₄₄ = −0.3 and C₆₆ = 16.5 GPa. Piezoelectric stress coefficients, with x along a and y in the plane of a and b: e₁₄ = 0.05 and e₃₆ = 0.11 C/m².", "The lowest vibration at Γ, at 37 cm⁻¹, is too near zero to tell whether the crystal would distort."]}, "run_times": {"this_property": ["r²SCAN+rVV10 finite-difference Γ-point phonons with their ground state (22 atoms, 48 k-points): 46 s on 16 vCPUs (AMD EPYC).", "r²SCAN DFPT permittivity and Born charges with their ground state (22 atoms, 48 k-points, further k-points of its own for the field's response): 9 s on 16 vCPUs (AMD EPYC).", "r²SCAN+rVV10 single point with Berry-phase polarisation, 4 runs (22 atoms, 80 k-points): 7 to 10 s each on 4 vCPUs (AMD EPYC), summing to 33 s.", "r²SCAN+rVV10 single point with Berry-phase polarisation (22 atoms, 80 k-points): 6 s on 16 vCPUs (AMD EPYC).", "Together these used 18 vCPU-minutes."]}}